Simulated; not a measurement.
{"title": "Mg dissolved in Mo₂C", "series": ["Guests in Mo₂C, between the sites", "Guests in Mo₂C, on the Mo site", "Mg in conducting carbides, between the sites", "Mg in conducting carbides, on a metal's site"], "method": "Plane-wave PAW DFT in our DFT code, in a neutral periodic cell of the ideal crystal, of fixed size, at 0 K, with no zero-point energy or spin–orbit coupling. The learned potential PET-OMat-S 1.0 proposed starting structures, and gives none of the values. r²SCAN relaxed them with quicker settings: a 2×2×2 k-mesh, a smearing of 0.2 eV, coarser grids, larger cores for a host's late metals, and plane waves that fade out around 390 eV. r²SCAN's energies are single points at those structures, on a 6×6×5 mesh (interpolated from a coarser one) with that cutoff at 450 eV and a search for lower electronic and magnetic states, and are extrapolated from a smearing of 0.1 eV to none. PBEsol, RPBE and optB86b-vdW gave single points on the coarse mesh, with spin only where r²SCAN has moments and with those structures stretched to each one's own lattice, and take r²SCAN's correction for the mesh.", "definitions": "A solution energy is that of putting one guest atom in the crystal, and is positive where that costs energy. The guest comes from hexagonal close-packed Mg. A removed host atom goes to a reservoir at either of two limits. Each is where the host meets that pure element (body-centred cubic Mo; diamond) or, if that comes first, where the other element's vacancies cost nothing. Each method has its own limits, which are named as in r²SCAN. These are outer bounds, which ignore antisites, the host's other compounds and any that the guest would form. A relaxation volume is by how much the defect would swell the crystal at a fixed shape (which the bulk modulus also assumes), from the cell's pressure. The strain energy is roughly what that swelling would take off the solution energy, and hasn't been taken off. A route's highest saddle includes the making of any vacancy, and so is its activation energy in equilibrium, along its easiest direction. Routes and sites that aren't listed aren't compared, and may be lower.", "known_errors": "These solution energies haven't been checked against measurements. Interstitials' barriers in compounds haven't been checked against measurements. In compounds, activation energies were on average 51% off the measured ones, and 9 of 10 were too high. That misses our mark for the values. In tests, a final mesh 1.6 times as dense moved 9 solution energies by 0.03 eV on average (0.9% of their size, and 0.06 eV at most). Cells of twice the size moved 15 solution energies by 0.05 eV on average (1.4% of their size, and 0.19 eV at most). VASP in our DFT code's place moved 9 solution energies by 0.01 eV on average (0.3% of their size, and 0.03 eV at most).", "host": {"name": "Mo₂C", "structure": "anti-α-PbO₂ type", "space_group": "Pbcn (60)", "r²SCAN lattice constants, Å": [4.725, 6.052, 5.209], "r²SCAN bulk modulus, GPa": 308, "supercell": "144 sites, at least 12.05 Å from their images", "formation energy, eV per atom": {"r²SCAN": -0.17, "PBEsol": -0.2, "RPBE": -0.18, "optB86b-vdW": -0.19}, "r²SCAN mean Bader charges, e": {"Mo": 0.8, "C": -1.61}, "r²SCAN chemical potentials, in eV from the pure elements'": {"Mo-rich": {"Mo": 0.0, "C": -0.51}, "C-rich": {"Mo": -0.25, "C": 0.0}}}, "sites": {"on the Mo site": {"solution energy, eV": {"against pure Mo": {"r²SCAN": 0.58, "PBEsol": 0.88, "RPBE": 0.75, "optB86b-vdW": 0.75}, "Mo-rich": {"r²SCAN": 0.58, "PBEsol": 0.88, "RPBE": 0.75, "optB86b-vdW": 0.75}, "C-rich": {"r²SCAN": 0.32, "PBEsol": 0.57, "RPBE": 0.48, "optB86b-vdW": 0.47}}, "agreement": "r²SCAN, PBEsol, RPBE and optB86b-vdW put its value against pure Mo from 0.58 to 0.88 eV, a spread of 52% of r²SCAN's value.", "in r²SCAN": {"guest's nearest atoms' distances, Å": {"C": [2.16, 2.16, 2.17]}, "guest's Bader charge, e": 1.64, "guest's Bader volume, Å³": 4.8, "guest's moment, μB": 0.0, "relaxation volume, Å³": 1.1, "those distances in the perfect crystal, Å": {"C": [2.1, 2.1, 2.13]}, "guest's distance from the site, Å": 0.07, "largest move of a host atom, Å": 0.1, "strain energy of the fixed cell, eV": 0.0, "atoms around the guest (x y z from it, Å)": "C -1.28 -0.04 1.74; C 1.12 -1.60 -0.93; C -1.30 1.48 -0.92; Mo 2.25 -0.04 -1.80; Mo 2.33 1.51 0.85; Mo 2.32 -1.60 0.77; Mo -0.08 1.43 2.60; Mo -2.46 1.46 0.83; Mo -0.10 1.47 -2.63; Mo -0.13 3.01 -0.01; Mo -2.44 -1.56 0.85; Mo -0.09 -3.06 -0.02; Mo -0.09 -1.60 -2.63; Mo -0.15 -1.60 2.63; Mo -2.51 0.04 -1.80"}}, "added, as an interstitial": {"solution energy, eV": {"r²SCAN": 5.66, "PBEsol": 5.7, "RPBE": 5.69, "optB86b-vdW": 5.47}, "agreement": "r²SCAN, PBEsol, RPBE and optB86b-vdW put it from 5.47 to 5.70 eV, a spread of 4% of r²SCAN's value.", "in r²SCAN": {"form": "The guest lies off the sites, 1.8 Å from the nearest.", "guest's nearest atoms' distances, Å": {"C": [2.32, 2.32, 2.36, 2.8, 2.8], "Mo": [2.36, 2.36, 2.44, 2.44, 2.6, 2.6]}, "guest's Bader charge, e": 1.53, "guest's Bader volume, Å³": 4.4, "guest's moment, μB": 0.0, "relaxation volume, Å³": 13.1, "atoms around the guest (x y z from it, Å)": "C 2.27 0.48 0.02; C -2.27 0.48 -0.02; Mo 1.57 -1.32 -1.18; Mo -1.57 -1.32 1.18; C 0.00 -2.36 0.00; Mo -1.32 0.56 -1.97; Mo 1.32 0.56 1.97; Mo 1.24 2.11 -0.87; Mo -1.24 2.11 0.88; C 0.01 -0.99 -2.62; C -0.01 -0.99 2.62; Mo -1.18 -2.45 -1.69; Mo 1.18 -2.45 1.70", "strain energy of the fixed cell, eV": 0.09}}}, "compared": {"Mo-rich": {"lowest of these sites": {"r²SCAN": "Mo site", "PBEsol": "Mo site", "RPBE": "Mo site", "optB86b-vdW": "Mo site"}, "each route's highest saddle over the guest on its lowest site, eV": {"as an interstitial": {"r²SCAN": 5.91, "PBEsol": 5.7, "RPBE": 5.71, "optB86b-vdW": 5.57}, "by Mo vacancies": {"r²SCAN": 5.09, "PBEsol": 5.68, "RPBE": 5.03, "optB86b-vdW": 5.37}}, "lowest of these routes": {"r²SCAN": "by Mo vacancies", "PBEsol": "by Mo vacancies", "RPBE": "by Mo vacancies", "optB86b-vdW": "by Mo vacancies"}}, "C-rich": {"lowest of these sites": {"r²SCAN": "Mo site", "PBEsol": "Mo site", "RPBE": "Mo site", "optB86b-vdW": "Mo site"}, "each route's highest saddle over the guest on its lowest site, eV": {"as an interstitial": {"r²SCAN": 6.16, "PBEsol": 6.01, "RPBE": 5.98, "optB86b-vdW": 5.85}, "by Mo vacancies": {"r²SCAN": 4.84, "PBEsol": 5.38, "RPBE": 4.76, "optB86b-vdW": 5.09}}, "lowest of these routes": {"r²SCAN": "by Mo vacancies", "PBEsol": "by Mo vacancies", "RPBE": "by Mo vacancies", "optB86b-vdW": "by Mo vacancies"}}}, "run_times": ["r²SCAN relaxation of the perfect supercell, in our DFT code (144 atoms): 133 s on 16 vCPUs (AMD EPYC).", "r²SCAN single points at the full cutoff, on the fine mesh with a search for lower electronic states, and on the coarse mesh, in our DFT code (144 atoms): 696 s on 32 vCPUs (AMD EPYC).", "single points in PBEsol, RPBE, optB86b-vdW, in our DFT code (144 atoms): 395 s on 8 vCPUs (AMD EPYC).", "relaxations of a reference crystal or molecule in each functional, in our DFT code, 8 runs (1 to 12 atoms): 5 to 66 s each on 8 vCPUs (AMD EPYC, Intel Xeon).", "a search for single sites' forms with the learned potential PET-OMat-S 1.0, which only proposes structures (144 atoms): 80 s on 4 vCPUs (AMD EPYC).", "r²SCAN relaxations of one site, in our DFT code (144 atoms): 397 s on 8 vCPUs (Intel Xeon Platinum 8259CL).", "r²SCAN single points at the full cutoff, on the fine mesh with a search for lower electronic states, and on the coarse mesh, in our DFT code, 6 runs (144 to 145 atoms): 42 to 52 s each on one H100.", "single points in PBEsol, RPBE, optB86b-vdW, in our DFT code, 2 runs (144 to 145 atoms): 13 to 36 s each on one H100.", "a search for forms and paths with the learned potential PET-OMat-S 1.0, which only proposes structures (145 atoms): 1,217 s on 8 vCPUs (Intel Xeon).", "a stretch of the search for the lowest path, which is many r²SCAN relaxations and elastic bands, in our DFT code (145 atoms): 919 s on one H100."]}